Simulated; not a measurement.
{"formula": "HoRhIn5", "space_group": "P4/mmm", "property": "orbital make-up of the electronic states", "method": {"name": "r²SCAN, with Löwdin's projections of the states", "program": "our DFT code", "known_error": "In our tests on 61 crystals, our DFT code and VASP agreed within 0.05 eV on a centre and 1 point on a share nine times in ten, but another choice of orbitals often changes a share by 10 to 60% of itself, and typically moves a centre by 0.1 eV, or by 0.3 for an early metal's d and 0.7 for a metal's p."}, "notes": ["Our DFT code projects the states on free atoms' orbitals, made orthogonal by Löwdin's method, and our own script averages over energy, so counts and shares are approximate.", "A shell's centre is the mean energy of the middle 80% of its filled states, over all its element's atoms, and its marks are the means around their 10% and 90% points. Its count includes its share of the bonds, so a formally empty shell has one too.", "Energies are from the Fermi level, and states are counted down to −12 eV, or −17 for Ho 5d, In 5s and In 5p. A shell may have gaps between its marks, so its centre is a mean and needn't be a level. Weight in a distant band can pull a mark far out, and the centre too.", "Densities of states are of both spins, and are converged to about 5%, except beside narrow peaks and in dips. Those at the Fermi level are averaged over about 0.1 eV, so beside a steep edge they take in its tail.", "The rest of the states lies in shells that aren't named, such as most elements' outer s, or in no orbital, as between the atoms. Most metals' empty p shells aren't projected on, so their neighbours' counts and shares take in part of that weight.", "The d shell of Ho is wide enough to take in part of the neighbours' states, so its weight in the filled states and at the Fermi level can be too high.", "These states are calculated without spin–orbit coupling, which would split In 5p.", "The remaining notes are on the crystal's structure and ground state.", "Ho is calculated as trivalent, with its 4f electrons held in the core, so their moment and levels are left out. Its PAW file is pslibrary's, regenerated with an added f projector that was set by agreement with VASP."], "structure": {"cell": {"a": 4.618, "c": 7.416}, "sites": [["Ho", "1a", 0, 0, 0], ["Rh", "1b", 0, 0, 0.5], ["In", "1c", 0.5, 0.5, 0], ["In", "4i", 0, 0.5, 0.3005]], "relaxed_in": "r²SCAN", "starting_structure": "a calculated one from the Materials Project"}, "values": {"filled_shells": {"Ho 5d": {"electrons_per_atom": 2.4, "centre_eV": -2.51, "lower_mark_eV": -6.3, "upper_mark_eV": -0.5}, "Rh 4d": {"electrons_per_atom": 8.5, "centre_eV": -2.58, "lower_mark_eV": -4.2, "upper_mark_eV": -1.3}, "In 5s": {"electrons_per_atom": 1.1, "centre_eV": -5.99, "lower_mark_eV": -8.8, "upper_mark_eV": -2.5}, "In 5p": {"electrons_per_atom": 2.0, "centre_eV": -3.44, "lower_mark_eV": -7.5, "upper_mark_eV": -0.8}}, "states_at_the_fermi_level_per_eV_per_atom": 0.29, "mean_states_per_eV_per_atom_in_ranges_from_the_fermi_level": {"−1.5 to 0 eV": 0.41, "−0.3 to 0 eV": 0.3, "0 to 0.3 eV": 0.28, "0 to 1.5 eV": 0.39}, "shares_at_the_fermi_level_percent": {"In 5p": 50, "Ho 5d": 19, "Rh 4d": 16, "In 5s": 11, "the rest": 4}, "states_at_the_fermi_level_per_eV_per_atom_of_its_element": {"Ho 5d": 0.39, "Rh 4d": 0.33, "In 5s": 0.044, "In 5p": 0.2}}, "ground_state": {"method": "r²SCAN", "program": "our DFT code", "energy_above_hull_meV_per_atom": 0, "magnetic_order_without_4f_moments": "none"}, "notes_on_the_results": {"notes": ["Within 1.5 eV of the Fermi level the density of states, per eV and atom and averaged over about 0.1 eV, is highest (0.73) at the lower end of that range. Within 1.5 eV of the Fermi level it is lowest (0.27) at +0.10 eV."]}, "run_times": {"this_property": ["Our DFT code, r²SCAN single point with density of states (7 atoms, 320 k-points, 1,764-point k-mesh for the density of states): 37 s on 4 vCPUs (AMD EPYC)."]}}